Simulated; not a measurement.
{"formula": "Dy2O2S", "space_group": "P-3m1", "property": "vacancy", "of": {"defect": "S vacancy", "charge": 0}, "method": {"name": "r²SCAN supercell, relaxed in a fixed cell", "program": "our DFT code", "known_error": "In 25 pure metals the vacancy's energy was 0.3 eV from the measured one on average and up to 1.1 eV off, and five vacancies other than O's in compounds with a gap were 0.2 to 1.1 eV too low; no alloy or metallic compound was checked, and of magnetic compounds only two oxides, whose O vacancies were 0.3 and 0.9 eV too high."}, "notes": ["It is in a supercell of 60 atoms that repeats every 10.0 Å.", "The 4f electrons of Dy are held in the core, so a vacancy's electrons or holes can't change their number here. If they do in the real crystal, the vacancy takes less energy.", "In the compound the chemical potential of S is at most its element's, and wherever it is lower, the vacancy costs less by as much.", "Only the neutral defect was calculated, though in a crystal with a gap a charged one may cost less.", "The remaining notes are on the crystal's structure and ground state.", "Dy is calculated as trivalent, with its 4f electrons held in the core, so their moment and levels are left out. Its PAW file is pslibrary's, regenerated with an added f projector that was set by agreement with VASP.", "The gap in r²SCAN is usually too narrow, but the 4f levels that are left out, above all Pr's and Tb's, can really lie inside a wide gap, and make the real one narrower still."], "caution": "The crystal's structure or ground state is in some doubt; see the notes after the results.", "structure": {"cell": {"a": 3.786, "c": 6.583}, "sites": [["Dy", "2d", "1/3", "2/3", 0.283], ["O", "2d", "1/3", "2/3", 0.6289], ["S", "1a", 0, 0, 0]], "relaxed_in": "r²SCAN", "starting_structure": "a calculated one from the Materials Project"}, "values": {"formation_energy_with_its_atom_put_in_its_element_eV": 5.16, "the_same_with_no_atom_moved_eV": 5.17, "element_as": "orthorhombic S₈ (space group Fddd)", "change_of_net_moment_without_4f_moments_muB": 0.0}, "ground_state": {"method": "r²SCAN", "program": "our DFT code", "energy_above_hull_meV_per_atom": 0, "magnetic_order_without_4f_moments": "none"}, "notes_on_the_results": {"notes": ["Relaxing moves the nearest atoms: 6 Dy by 0.01 Å inwards; 6 O by 0.02 Å inwards.", "The crystal's gap in r²SCAN is 3.38 eV, and the vacancy leaves 2.0 electrons in it, about 2.4 eV above the valence band.", "A learned potential (PET-OMat) gave DFT its first guess, and found no other low minimum by pushing the atoms around this vacancy.", "The remaining notes are on the crystal's structure and ground state.", "Learned potentials relaxed some other structures of this formula and put them higher, and DFT didn't calculate them, so one may still be lower."]}, "run_times": {"this_property": ["The learned potential PET-OMat, relaxations of a supercell with a vacancy (59 atoms, 1 defect position): 32 s on 16 vCPUs (AMD EPYC).", "Our DFT code, r²SCAN relaxation in a fixed cell, 2 runs (9 k-points): 12 s (60 atoms, 4 steps) and 13 s (59 atoms, 5 steps) on 16 vCPUs (AMD EPYC).", "Our DFT code, r²SCAN single point, 3 runs (59 atoms): from 12 s (3×3×3 k-mesh) to 24 s (9 k-points, spin-polarised) on 16 vCPUs (AMD EPYC), summing to 53 s.", "Our DFT code, r²SCAN single point, 3 runs: from 5 s (5 atoms, 108 k-points) to 29 s (59 atoms, 9 k-points) on 4 vCPUs (AMD EPYC), summing to 41 s.", "Together these used 32 vCPU-minutes.", "Its runs, timed or not, include those on the perfect crystal, but not any shared ones behind its element's energy."]}}